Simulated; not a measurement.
{"formula": "K4P2O7", "space_group": "P6_3/mmc", "property": "lattice thermal conductivity", "of": {"temperature_K": 300}, "method": {"name": "harmonic phonons by finite displacements in r²SCAN", "program": "Our DFT code for the forces and phonopy 4.13 for the interpolation, with our own scripts for the force constants and sums", "known_error": "In our tests of r²SCAN, 11 of 136 crystals with a measured structure had an imaginary mode, and in 7 crystals whose lowest mode was at 20i to 73i cm⁻¹, VASP's lay within 9 cm⁻¹ of it."}, "notes": ["The remaining notes are on the crystal's structure and ground state.", "A real form can lie above another if it is made at high pressure or temperature. DFT can also misrank two forms, as r²SCAN puts rutile above anatase, and hcp Co above bcc.", "The gap in r²SCAN is typically 20 to 30% too narrow, by our tests."], "caution": "Some of these results are doubtful; see the notes after them.", "values": {"conductivity_W_per_m_K": null}, "structure": {"cell": {"a": 5.917, "c": 14.883}, "sites": [["K", "2a", 0, 0, 0], ["K", "2b", 0, 0, 0.25], ["K", "4f", "1/3", "2/3", 0.5794], ["P", "4f", "1/3", "2/3", 0.1421], ["O", "2c", "1/3", "2/3", 0.25], ["O", "12k", 0.1909, 0.3818, 0.1136]], "relaxed_in": "r²SCAN", "starting_structure": "a calculated one from the Materials Project"}, "ground_state": {"method": "r²SCAN", "program": "our DFT code", "energy_above_hull_meV_per_atom": 23, "magnetic_order": "none"}, "notes_on_the_results": {"notes": ["No conductivity was calculated, since the Boltzmann equation needs every phonon to be real.", "There are imaginary modes at 4 of the 4 wavevectors that were calculated. The lowest calculated mode is 131i cm⁻¹ at Γ. It has 94% of its kinetic energy on O. O moves furthest. So the crystal would distort at 0 K, unless zero-point motion prevents it. Heat can make such a structure stable, which harmonic phonons can't show.", "The remaining notes are on the crystal's structure and ground state.", "The crystal lies 23 meV per atom above another structure of this formula, one built by analogy with a form of K₃LiP₂O₇, in space group C2."]}, "run_times": {"this_property": ["Our DFT code, r²SCAN single point (26 atoms, 32 k-points): 16 s on 4 vCPUs (AMD EPYC).", "Our DFT code, r²SCAN single point, 45 runs: from 6 s (26 atoms, 32 k-points) to 34 s (52 atoms, 16 k-points) on 16 vCPUs, summing to 11 min.", "Our DFT code, r²SCAN DFPT permittivity and Born charges with their ground state (26 atoms, 32 k-points, further k-points of its own for the field's response): 19 s on 16 vCPUs (AMD EPYC).", "phonopy, phonon spectrum and thermal properties from given force constants (26 atoms): 6 s on 4 vCPUs (AMD EPYC).", "phonopy, phonon density of states from given force constants (26 atoms): 3 s on 4 vCPUs (AMD EPYC).", "Together these used 3.1 vCPU-hours."]}}